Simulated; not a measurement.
{"formula": "CrTeS", "space_group": "R-3m", "property": "band gap", "method": {"name": "HSE06, without phonons or spin–orbit coupling", "program": "dft", "known_error": "In our tests HSE06 left no gap in two magnets that are measured to have one of about 1 eV or more."}, "notes": ["The calculation keeps the crystal's symmetry, so it could miss a gap that needs orbitals or charges to order, or atoms to pair.", "The remaining notes are on the crystal's structure and ground state.", "Without a U, r²SCAN+rVV10 can turn an insulating sulfide or selenide with moments into a metal, as r²SCAN did GaV₄S₈ in our tests, though most such metals had no gap in HSE06 either.", "r²SCAN+rVV10 can give a metal moments that are too large, or that the real one lacks, and can choose the wrong order.", "r²SCAN's large moments on Cr made several metals' volumes over 5% too large in our tests."], "caution": "The crystal's structure or ground state is in some doubt; see the notes after the results.", "values": {"band_gap_eV": 0.0}, "structure": {"cell": {"a": 3.462, "c": 38.378}, "sites": [["Cr", "6c", 0, 0, 0.0677], ["Te", "6c", 0, 0, 0.2152], ["S", "6c", 0, 0, 0.3706]], "relaxed_in": "r²SCAN+rVV10", "starting_structure": "a calculated one from the Alexandria database"}, "ground_state": {"method": "r²SCAN+rVV10", "program": "dft", "energy_above_hull_meV_per_atom": 119, "band_gap_eV": 0.0, "band_gap_with_spin_orbit_eV": 0.0, "magnetic_order": "ferromagnetic", "kind_of_order_is_decided_in_this_method": false}, "notes_on_the_results": {"notes": ["Neither spin has a gap at the Fermi level in HSE06.", "The remaining notes are on the crystal's structure and ground state.", "The crystal's relaxation began in space group C2/m with 6 atoms in the primitive cell, and ended within 0.03 Å of the higher symmetry of space group R-3m.", "The magnetic order is undecided, since the lowest states are too close to rank with confidence."]}, "run_times": {"this_property": ["HSE06 single point with band energies, 2 runs (6 atoms, 128 k-points, bands at 6 k-points, spin-polarised): 80 to 81 s each on 16 vCPUs (Intel Xeon).", "PBEsol+U single point, 6 runs (6 atoms, 25 k-points, spin-polarised): 7 to 11 s each on 4 vCPUs (Intel Xeon), summing to 59 s.", "PBEsol+U search for the lowest filling of the orbitals (6 atoms, 25 k-points, spin-polarised, light settings): 5 s on 4 vCPUs (Intel Xeon).", "Together these used 47 vCPU-minutes."]}}